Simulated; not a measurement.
{"formula": "Y2InGa", "space_group": "P4/mmm", "property": "plasma frequency and Fermi velocity", "method": {"name": "r²SCAN", "program": "The DFT code and BoltzTraP2 26.3.1", "known_error": "In our tests on 28 metals, its plasma frequencies missed the measured ones by 13% in the median and were mostly too high, most of all in the magnets Fe and FeSn, at 1.7 and 2.6 times the measured."}, "notes": ["BoltzTraP2 interpolated the bands from 207 irreducible k-points. The sums over the Fermi surface are at 300 K, without spin–orbit coupling. The plasma frequency is Drude's, unscreened. All electrons are taken to have one mean free path λ, which isn't calculated. Correlations that make electrons heavier are left out."], "values": {"plasma_frequency_eV": 3.84, "rms_fermi_velocity_1e5_m_per_s": 5.18, "resistivity_times_mean_free_path_1e-16_ohm_m2": 22.1, "lowest_plasma_frequency_eV": 3.18, "highest_plasma_frequency_eV": 4.13, "resistivity_times_mean_free_path_along_best_axis_1e-16_ohm_m2": 19.3, "resistivity_times_mean_free_path_along_worst_axis_1e-16_ohm_m2": 31.3}, "structure": {"cell": {"a": 3.461, "c": 8.186}, "sites": [["Y", "2g", 0, 0, 0.2672], ["In", "1c", 0.5, 0.5, 0], ["Ga", "1d", 0.5, 0.5, 0.5]], "relaxed_in": "r²SCAN", "starting_structure": "a calculated one from the Alexandria database"}, "ground_state": {"method": "r²SCAN", "program": "dft", "energy_above_hull_meV_per_atom": 75, "magnetic_order": "none"}, "notes_on_the_results": {"notes": ["The plasma frequency is 4.13 eV in the ab plane and 3.18 along c, with a root mean square of 3.84. On their own k-mesh, these sums have 0.52 states per eV and atom at the Fermi level.", "The resistivity times λ is 19.3 × 10⁻¹⁶ Ω m² in the ab plane and 31.3 along c, with a harmonic mean of 22.1."]}, "run_times": {"this_property": ["r²SCAN single point with band energies, 3 runs (4 atoms, 432 k-points): from 8 s (bands at 84 k-points) to 13 s (bands at 320 k-points) on 4 vCPUs (AMD EPYC), summing to 30 s.", "BoltzTraP2, band interpolation and Boltzmann transport, 2 runs (4 atoms, 5 bands): 9 s (84 irreducible k-points) and 12 s (207 irreducible k-points) on 4 vCPUs (Intel Xeon).", "Together these used 3.4 vCPU-minutes."]}}